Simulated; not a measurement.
{"series": "A molecule breaks one of a surface atom's bonds (the etchant: HCl; the proton's relay: none; the surface: Si(100)-(2×1), with one Cl on each dimer atom; the site: 1; the atom's end groups at first: Cl; the atom's replaced neighbours: 1 Ge; the kind of bond: one to the solid; the earlier steps' gas: Cl₂)", "what_changes": "the number of earlier steps on that atom, and where an atom has unlike bonds the one that breaks", "about": "These values are gathered from the members' own records, and the series may have further members that aren't given here. A pair of members is compared in the methods that have both. The methods disagree on it if two put it in opposite orders, each by more than any stated margin, and it's otherwise too close to tell if one is within that margin. Signs are counted likewise. A percentage is null where the mean size is within the margin. Agreement between methods doesn't show that they're right.", "quantities": [{"quantity": "the barrier from the lowest earlier minimum on the surface to the saddle, in eV", "methods_and_checks": [{"for": ["0, (*Ge)(*Si)(*SiCl)SiCl, bond to *Ge (a back bond)", "0, (*Ge)(*Si)(*SiCl)SiCl, bond to *Si (a back bond)"], "about": "Plane-wave PAW DFT on slabs in VASP 6.6.1, with no zero-point terms. A learned potential proposed the structures, r²SCAN+rVV10 converged them, and any other method is a single point on those. Where 17 saddles from the same search were set against experiments, mostly for small molecules on silicon and metals, r²SCAN+rVV10's energy from the gas was off by 0.38 eV on average (70% of their mean size), and too low in 16. Against seven measured activation energies of eliminations from silanes, halodisilanes and germanes in the gas, r²SCAN+rVV10 with zero-point terms was off by 0.18 eV on average (8%), and missed our mark on the changes between like reactions (0.28 eV off, or about 100% of their mean size). On those molecules ωB97M-V (7%) and CCSD(T) (5%) met our marks. The highest step of one atom's removal didn't predict the measured activation energies of eight whole etches of Si and SiO₂, and missed our mark. Three of those, all by halogens or their atoms, had a stage for which no path to a stable product was found, and the other five were off by 0.8 eV on average (about 80%). These checks, and any counts of repeated searches, are from calculations in our DFT code, another code. The quickest 26 of 28 steps that were searched afresh in both codes had the same sort of outcome, though in one a search found only a part of the path. Their r²SCAN+rVV10 barriers and other energies differed by a mean 0.018 eV (under 2%), and by at most 0.05 eV but for two reaction energies (0.13 and 0.28 eV), whose searches probably found different products. The other 2 weren't compared. RPBE has no dispersion term, so can put a state that dispersion binds, as it does a large adsorbed molecule, far too high. The methods' agreement is therefore also counted without it. A value “on a cluster” is a hybrid's on the slab, corrected to the named method on a cluster that is cut from it, and so isn't independent of that hybrid's."}, {"for": ["1, (*Ge)(*Si)SiCl₂, bond to *Si (a back bond)"], "about": "Plane-wave PAW DFT on slabs in VASP 6.6.1, with no zero-point terms. A learned potential proposed the structures, r²SCAN+rVV10 converged them, and any other method is a single point on those. Where 17 saddles from the same search were set against experiments, mostly for small molecules on silicon and metals, r²SCAN+rVV10's energy from the gas was off by 0.38 eV on average (70% of their mean size), and too low in 16. Against seven measured activation energies of eliminations from silanes, halodisilanes and germanes in the gas, r²SCAN+rVV10 with zero-point terms was off by 0.18 eV on average (8%), and missed our mark on the changes between like reactions (0.28 eV off, or about 100% of their mean size). On those molecules ωB97M-V (7%) and CCSD(T) (5%) met our marks. The highest step of one atom's removal didn't predict the measured activation energies of eight whole etches of Si and SiO₂, and missed our mark. Three of those, all by halogens or their atoms, had a stage for which no path to a stable product was found, and the other five were off by 0.8 eV on average (about 80%). These checks, and any counts of repeated searches, are from calculations in our DFT code, another code. The quickest 26 of 28 steps that were searched afresh in both codes had the same sort of outcome, though in one a search found only a part of the path. Their r²SCAN+rVV10 barriers and other energies differed by a mean 0.018 eV (under 2%), and by at most 0.05 eV but for two reaction energies (0.13 and 0.28 eV), whose searches probably found different products. The other 2 weren't compared. RPBE has no dispersion term, so can put a state that dispersion binds, as it does a large adsorbed molecule, far too high. The methods' agreement is therefore also counted without it."}], "members": [{"member": "0, (*Ge)(*Si)(*SiCl)SiCl, bond to *Ge (a back bond)", "r²SCAN+rVV10": 1.68, "HSE06-D3(BJ)": 1.73, "rev-vdW-DF2": 1.52, "RPBE": 2.23, "ωB97M-V on a cluster": 1.87}, {"member": "0, (*Ge)(*Si)(*SiCl)SiCl, bond to *Si (a back bond)", "note": "Its own record lists a doubt.", "r²SCAN+rVV10": 1.68, "HSE06-D3(BJ)": 1.73, "rev-vdW-DF2": 1.5, "RPBE": 2.23, "ωB97M-V on a cluster": 1.84}, {"member": "1, (*Ge)(*Si)SiCl₂, bond to *Si (a back bond)", "note": "No path was found. Its layer is crowded, and the value includes that strain or its relief."}], "agreement": {"margin": 0.03, "all methods but RPBE and ωB97M-V on a cluster": {"on_each_member's_sign": {"agree": 2, "disagree": 0}, "on_each_pair's_order": {"agree": 0, "disagree": 0, "too_close_to_tell": 1}}, "all methods": {"on_each_member's_sign": {"agree": 2, "disagree": 0}, "on_each_pair's_order": {"agree": 0, "disagree": 0, "too_close_to_tell": 1}}, "HSE06-D3(BJ) against r²SCAN+rVV10": {"on_each_member's_sign": {"agree": 2, "disagree": 0}, "on_each_pair's_order": {"agree": 0, "disagree": 0, "too_close_to_tell": 1}, "mean_difference": 0.05, "mean_absolute_difference_as_percent_of_the_mean_size": 3.0, "mean_absolute_difference_in_changes_between_members_as_percent_of_their_mean_size": null}, "rev-vdW-DF2 against r²SCAN+rVV10": {"on_each_member's_sign": {"agree": 2, "disagree": 0}, "on_each_pair's_order": {"agree": 0, "disagree": 0, "too_close_to_tell": 1}, "mean_difference": -0.17, "mean_absolute_difference_as_percent_of_the_mean_size": 10.1, "mean_absolute_difference_in_changes_between_members_as_percent_of_their_mean_size": null}, "RPBE against r²SCAN+rVV10": {"on_each_member's_sign": {"agree": 2, "disagree": 0}, "on_each_pair's_order": {"agree": 0, "disagree": 0, "too_close_to_tell": 1}, "mean_difference": 0.55, "mean_absolute_difference_as_percent_of_the_mean_size": 32.7, "mean_absolute_difference_in_changes_between_members_as_percent_of_their_mean_size": null}, "ωB97M-V on a cluster against r²SCAN+rVV10": {"on_each_member's_sign": {"agree": 2, "disagree": 0}, "on_each_pair's_order": {"agree": 0, "disagree": 0, "too_close_to_tell": 1}, "mean_difference": 0.175, "mean_absolute_difference_as_percent_of_the_mean_size": 10.4, "mean_absolute_difference_in_changes_between_members_as_percent_of_their_mean_size": null}}}, {"quantity": "the largest rise on the whole way from the reactants to the products, any desorption included, in eV", "methods_and_checks": [{"for": ["0, (*Ge)(*Si)(*SiCl)SiCl, bond to *Ge (a back bond)", "0, (*Ge)(*Si)(*SiCl)SiCl, bond to *Si (a back bond)"], "about": "Plane-wave PAW DFT on slabs in VASP 6.6.1, with no zero-point terms. A learned potential proposed the structures, r²SCAN+rVV10 converged them, and any other method is a single point on those. Where 17 saddles from the same search were set against experiments, mostly for small molecules on silicon and metals, r²SCAN+rVV10's energy from the gas was off by 0.38 eV on average (70% of their mean size), and too low in 16. Against seven measured activation energies of eliminations from silanes, halodisilanes and germanes in the gas, r²SCAN+rVV10 with zero-point terms was off by 0.18 eV on average (8%), and missed our mark on the changes between like reactions (0.28 eV off, or about 100% of their mean size). On those molecules ωB97M-V (7%) and CCSD(T) (5%) met our marks. The highest step of one atom's removal didn't predict the measured activation energies of eight whole etches of Si and SiO₂, and missed our mark. Three of those, all by halogens or their atoms, had a stage for which no path to a stable product was found, and the other five were off by 0.8 eV on average (about 80%). These checks, and any counts of repeated searches, are from calculations in our DFT code, another code. The quickest 26 of 28 steps that were searched afresh in both codes had the same sort of outcome, though in one a search found only a part of the path. Their r²SCAN+rVV10 barriers and other energies differed by a mean 0.018 eV (under 2%), and by at most 0.05 eV but for two reaction energies (0.13 and 0.28 eV), whose searches probably found different products. The other 2 weren't compared. RPBE has no dispersion term, so can put a state that dispersion binds, as it does a large adsorbed molecule, far too high. The methods' agreement is therefore also counted without it. A value “on a cluster” is a hybrid's on the slab, corrected to the named method on a cluster that is cut from it, and so isn't independent of that hybrid's."}, {"for": ["1, (*Ge)(*Si)SiCl₂, bond to *Si (a back bond)"], "about": "Plane-wave PAW DFT on slabs in VASP 6.6.1, with no zero-point terms. A learned potential proposed the structures, r²SCAN+rVV10 converged them, and any other method is a single point on those. Where 17 saddles from the same search were set against experiments, mostly for small molecules on silicon and metals, r²SCAN+rVV10's energy from the gas was off by 0.38 eV on average (70% of their mean size), and too low in 16. Against seven measured activation energies of eliminations from silanes, halodisilanes and germanes in the gas, r²SCAN+rVV10 with zero-point terms was off by 0.18 eV on average (8%), and missed our mark on the changes between like reactions (0.28 eV off, or about 100% of their mean size). On those molecules ωB97M-V (7%) and CCSD(T) (5%) met our marks. The highest step of one atom's removal didn't predict the measured activation energies of eight whole etches of Si and SiO₂, and missed our mark. Three of those, all by halogens or their atoms, had a stage for which no path to a stable product was found, and the other five were off by 0.8 eV on average (about 80%). These checks, and any counts of repeated searches, are from calculations in our DFT code, another code. The quickest 26 of 28 steps that were searched afresh in both codes had the same sort of outcome, though in one a search found only a part of the path. Their r²SCAN+rVV10 barriers and other energies differed by a mean 0.018 eV (under 2%), and by at most 0.05 eV but for two reaction energies (0.13 and 0.28 eV), whose searches probably found different products. The other 2 weren't compared. RPBE has no dispersion term, so can put a state that dispersion binds, as it does a large adsorbed molecule, far too high. The methods' agreement is therefore also counted without it."}], "members": [{"member": "0, (*Ge)(*Si)(*SiCl)SiCl, bond to *Ge (a back bond)", "r²SCAN+rVV10": 1.68, "HSE06-D3(BJ)": 1.73, "rev-vdW-DF2": 1.52, "RPBE": 2.3, "ωB97M-V on a cluster": 1.87}, {"member": "0, (*Ge)(*Si)(*SiCl)SiCl, bond to *Si (a back bond)", "note": "Its own record lists a doubt.", "r²SCAN+rVV10": 1.68, "HSE06-D3(BJ)": 1.73, "rev-vdW-DF2": 1.5, "RPBE": 2.3, "ωB97M-V on a cluster": 1.84}, {"member": "1, (*Ge)(*Si)SiCl₂, bond to *Si (a back bond)", "note": "No path was found. Its layer is crowded, and the value includes that strain or its relief."}], "agreement": {"margin": 0.03, "all methods but RPBE and ωB97M-V on a cluster": {"on_each_member's_sign": {"agree": 2, "disagree": 0}, "on_each_pair's_order": {"agree": 0, "disagree": 0, "too_close_to_tell": 1}}, "all methods": {"on_each_member's_sign": {"agree": 2, "disagree": 0}, "on_each_pair's_order": {"agree": 0, "disagree": 0, "too_close_to_tell": 1}}, "HSE06-D3(BJ) against r²SCAN+rVV10": {"on_each_member's_sign": {"agree": 2, "disagree": 0}, "on_each_pair's_order": {"agree": 0, "disagree": 0, "too_close_to_tell": 1}, "mean_difference": 0.05, "mean_absolute_difference_as_percent_of_the_mean_size": 3.0, "mean_absolute_difference_in_changes_between_members_as_percent_of_their_mean_size": null}, "rev-vdW-DF2 against r²SCAN+rVV10": {"on_each_member's_sign": {"agree": 2, "disagree": 0}, "on_each_pair's_order": {"agree": 0, "disagree": 0, "too_close_to_tell": 1}, "mean_difference": -0.17, "mean_absolute_difference_as_percent_of_the_mean_size": 10.1, "mean_absolute_difference_in_changes_between_members_as_percent_of_their_mean_size": null}, "RPBE against r²SCAN+rVV10": {"on_each_member's_sign": {"agree": 2, "disagree": 0}, "on_each_pair's_order": {"agree": 0, "disagree": 0, "too_close_to_tell": 1}, "mean_difference": 0.62, "mean_absolute_difference_as_percent_of_the_mean_size": 36.9, "mean_absolute_difference_in_changes_between_members_as_percent_of_their_mean_size": null}, "ωB97M-V on a cluster against r²SCAN+rVV10": {"on_each_member's_sign": {"agree": 2, "disagree": 0}, "on_each_pair's_order": {"agree": 0, "disagree": 0, "too_close_to_tell": 1}, "mean_difference": 0.175, "mean_absolute_difference_as_percent_of_the_mean_size": 10.4, "mean_absolute_difference_in_changes_between_members_as_percent_of_their_mean_size": null}}}, {"quantity": "the saddle's energy from the gas, in eV", "methods_and_checks": [{"for": ["0, (*Ge)(*Si)(*SiCl)SiCl, bond to *Ge (a back bond)", "0, (*Ge)(*Si)(*SiCl)SiCl, bond to *Si (a back bond)"], "about": "Plane-wave PAW DFT on slabs in VASP 6.6.1, with no zero-point terms. A learned potential proposed the structures, r²SCAN+rVV10 converged them, and any other method is a single point on those. Where 17 saddles from the same search were set against experiments, mostly for small molecules on silicon and metals, r²SCAN+rVV10's energy from the gas was off by 0.38 eV on average (70% of their mean size), and too low in 16. Against seven measured activation energies of eliminations from silanes, halodisilanes and germanes in the gas, r²SCAN+rVV10 with zero-point terms was off by 0.18 eV on average (8%), and missed our mark on the changes between like reactions (0.28 eV off, or about 100% of their mean size). On those molecules ωB97M-V (7%) and CCSD(T) (5%) met our marks. The highest step of one atom's removal didn't predict the measured activation energies of eight whole etches of Si and SiO₂, and missed our mark. Three of those, all by halogens or their atoms, had a stage for which no path to a stable product was found, and the other five were off by 0.8 eV on average (about 80%). These checks, and any counts of repeated searches, are from calculations in our DFT code, another code. The quickest 26 of 28 steps that were searched afresh in both codes had the same sort of outcome, though in one a search found only a part of the path. Their r²SCAN+rVV10 barriers and other energies differed by a mean 0.018 eV (under 2%), and by at most 0.05 eV but for two reaction energies (0.13 and 0.28 eV), whose searches probably found different products. The other 2 weren't compared. RPBE has no dispersion term, so can put a state that dispersion binds, as it does a large adsorbed molecule, far too high. The methods' agreement is therefore also counted without it. A value “on a cluster” is a hybrid's on the slab, corrected to the named method on a cluster that is cut from it, and so isn't independent of that hybrid's."}, {"for": ["1, (*Ge)(*Si)SiCl₂, bond to *Si (a back bond)"], "about": "Plane-wave PAW DFT on slabs in VASP 6.6.1, with no zero-point terms. A learned potential proposed the structures, r²SCAN+rVV10 converged them, and any other method is a single point on those. Where 17 saddles from the same search were set against experiments, mostly for small molecules on silicon and metals, r²SCAN+rVV10's energy from the gas was off by 0.38 eV on average (70% of their mean size), and too low in 16. Against seven measured activation energies of eliminations from silanes, halodisilanes and germanes in the gas, r²SCAN+rVV10 with zero-point terms was off by 0.18 eV on average (8%), and missed our mark on the changes between like reactions (0.28 eV off, or about 100% of their mean size). On those molecules ωB97M-V (7%) and CCSD(T) (5%) met our marks. The highest step of one atom's removal didn't predict the measured activation energies of eight whole etches of Si and SiO₂, and missed our mark. Three of those, all by halogens or their atoms, had a stage for which no path to a stable product was found, and the other five were off by 0.8 eV on average (about 80%). These checks, and any counts of repeated searches, are from calculations in our DFT code, another code. The quickest 26 of 28 steps that were searched afresh in both codes had the same sort of outcome, though in one a search found only a part of the path. Their r²SCAN+rVV10 barriers and other energies differed by a mean 0.018 eV (under 2%), and by at most 0.05 eV but for two reaction energies (0.13 and 0.28 eV), whose searches probably found different products. The other 2 weren't compared. RPBE has no dispersion term, so can put a state that dispersion binds, as it does a large adsorbed molecule, far too high. The methods' agreement is therefore also counted without it."}], "members": [{"member": "0, (*Ge)(*Si)(*SiCl)SiCl, bond to *Ge (a back bond)", "r²SCAN+rVV10": 1.51, "HSE06-D3(BJ)": 1.58, "rev-vdW-DF2": 1.37, "RPBE": 2.3, "ωB97M-V on a cluster": 1.73}, {"member": "0, (*Ge)(*Si)(*SiCl)SiCl, bond to *Si (a back bond)", "note": "Its own record lists a doubt.", "r²SCAN+rVV10": 1.51, "HSE06-D3(BJ)": 1.57, "rev-vdW-DF2": 1.36, "RPBE": 2.3, "ωB97M-V on a cluster": 1.69}, {"member": "1, (*Ge)(*Si)SiCl₂, bond to *Si (a back bond)", "note": "No path was found. Its layer is crowded, and the value includes that strain or its relief."}], "agreement": {"margin": 0.03, "all methods but RPBE and ωB97M-V on a cluster": {"on_each_member's_sign": {"agree": 2, "disagree": 0}, "on_each_pair's_order": {"agree": 0, "disagree": 0, "too_close_to_tell": 1}}, "all methods": {"on_each_member's_sign": {"agree": 2, "disagree": 0}, "on_each_pair's_order": {"agree": 0, "disagree": 0, "too_close_to_tell": 1}}, "HSE06-D3(BJ) against r²SCAN+rVV10": {"on_each_member's_sign": {"agree": 2, "disagree": 0}, "on_each_pair's_order": {"agree": 0, "disagree": 0, "too_close_to_tell": 1}, "mean_difference": 0.065, "mean_absolute_difference_as_percent_of_the_mean_size": 4.3, "mean_absolute_difference_in_changes_between_members_as_percent_of_their_mean_size": null}, "rev-vdW-DF2 against r²SCAN+rVV10": {"on_each_member's_sign": {"agree": 2, "disagree": 0}, "on_each_pair's_order": {"agree": 0, "disagree": 0, "too_close_to_tell": 1}, "mean_difference": -0.145, "mean_absolute_difference_as_percent_of_the_mean_size": 9.6, "mean_absolute_difference_in_changes_between_members_as_percent_of_their_mean_size": null}, "RPBE against r²SCAN+rVV10": {"on_each_member's_sign": {"agree": 2, "disagree": 0}, "on_each_pair's_order": {"agree": 0, "disagree": 0, "too_close_to_tell": 1}, "mean_difference": 0.79, "mean_absolute_difference_as_percent_of_the_mean_size": 52.3, "mean_absolute_difference_in_changes_between_members_as_percent_of_their_mean_size": null}, "ωB97M-V on a cluster against r²SCAN+rVV10": {"on_each_member's_sign": {"agree": 2, "disagree": 0}, "on_each_pair's_order": {"agree": 0, "disagree": 0, "too_close_to_tell": 1}, "mean_difference": 0.2, "mean_absolute_difference_as_percent_of_the_mean_size": 13.2, "mean_absolute_difference_in_changes_between_members_as_percent_of_their_mean_size": null}}}, {"quantity": "the adsorption energy, in eV", "methods_and_checks": [{"for": ["0, (*Ge)(*Si)(*SiCl)SiCl, bond to *Ge (a back bond)", "0, (*Ge)(*Si)(*SiCl)SiCl, bond to *Si (a back bond)"], "about": "Plane-wave PAW DFT on slabs in VASP 6.6.1, with no zero-point terms. A learned potential proposed the structures, r²SCAN+rVV10 converged them, and any other method is a single point on those. Where 17 saddles from the same search were set against experiments, mostly for small molecules on silicon and metals, r²SCAN+rVV10's energy from the gas was off by 0.38 eV on average (70% of their mean size), and too low in 16. Against seven measured activation energies of eliminations from silanes, halodisilanes and germanes in the gas, r²SCAN+rVV10 with zero-point terms was off by 0.18 eV on average (8%), and missed our mark on the changes between like reactions (0.28 eV off, or about 100% of their mean size). On those molecules ωB97M-V (7%) and CCSD(T) (5%) met our marks. The highest step of one atom's removal didn't predict the measured activation energies of eight whole etches of Si and SiO₂, and missed our mark. Three of those, all by halogens or their atoms, had a stage for which no path to a stable product was found, and the other five were off by 0.8 eV on average (about 80%). These checks, and any counts of repeated searches, are from calculations in our DFT code, another code. The quickest 26 of 28 steps that were searched afresh in both codes had the same sort of outcome, though in one a search found only a part of the path. Their r²SCAN+rVV10 barriers and other energies differed by a mean 0.018 eV (under 2%), and by at most 0.05 eV but for two reaction energies (0.13 and 0.28 eV), whose searches probably found different products. The other 2 weren't compared. RPBE has no dispersion term, so can put a state that dispersion binds, as it does a large adsorbed molecule, far too high. The methods' agreement is therefore also counted without it. A value “on a cluster” is a hybrid's on the slab, corrected to the named method on a cluster that is cut from it, and so isn't independent of that hybrid's."}, {"for": ["1, (*Ge)(*Si)SiCl₂, bond to *Si (a back bond)"], "about": "Plane-wave PAW DFT on slabs in VASP 6.6.1, with no zero-point terms. A learned potential proposed the structures, r²SCAN+rVV10 converged them, and any other method is a single point on those. Where 17 saddles from the same search were set against experiments, mostly for small molecules on silicon and metals, r²SCAN+rVV10's energy from the gas was off by 0.38 eV on average (70% of their mean size), and too low in 16. Against seven measured activation energies of eliminations from silanes, halodisilanes and germanes in the gas, r²SCAN+rVV10 with zero-point terms was off by 0.18 eV on average (8%), and missed our mark on the changes between like reactions (0.28 eV off, or about 100% of their mean size). On those molecules ωB97M-V (7%) and CCSD(T) (5%) met our marks. The highest step of one atom's removal didn't predict the measured activation energies of eight whole etches of Si and SiO₂, and missed our mark. Three of those, all by halogens or their atoms, had a stage for which no path to a stable product was found, and the other five were off by 0.8 eV on average (about 80%). These checks, and any counts of repeated searches, are from calculations in our DFT code, another code. The quickest 26 of 28 steps that were searched afresh in both codes had the same sort of outcome, though in one a search found only a part of the path. Their r²SCAN+rVV10 barriers and other energies differed by a mean 0.018 eV (under 2%), and by at most 0.05 eV but for two reaction energies (0.13 and 0.28 eV), whose searches probably found different products. The other 2 weren't compared. RPBE has no dispersion term, so can put a state that dispersion binds, as it does a large adsorbed molecule, far too high. The methods' agreement is therefore also counted without it."}], "members": [{"member": "0, (*Ge)(*Si)(*SiCl)SiCl, bond to *Ge (a back bond)", "r²SCAN+rVV10": -0.17, "HSE06-D3(BJ)": -0.16, "rev-vdW-DF2": -0.15, "RPBE": 0.07, "ωB97M-V on a cluster": -0.14}, {"member": "0, (*Ge)(*Si)(*SiCl)SiCl, bond to *Si (a back bond)", "note": "Its own record lists a doubt.", "r²SCAN+rVV10": -0.17, "HSE06-D3(BJ)": -0.17, "rev-vdW-DF2": -0.14, "RPBE": 0.07, "ωB97M-V on a cluster": -0.15}, {"member": "1, (*Ge)(*Si)SiCl₂, bond to *Si (a back bond)", "note": "Its own record lists a doubt. Its layer is crowded, and the value includes that strain or its relief.", "r²SCAN+rVV10": -0.17, "HSE06-D3(BJ)": -0.18, "rev-vdW-DF2": -0.16, "RPBE": 0.05}], "agreement": {"margin": 0.03, "all methods but RPBE and ωB97M-V on a cluster": {"on_each_member's_sign": {"agree": 3, "disagree": 0}, "on_each_pair's_order": {"agree": 0, "disagree": 0, "too_close_to_tell": 3}}, "all methods": {"on_each_member's_sign": {"agree": 0, "disagree": 3}, "on_each_pair's_order": {"agree": 0, "disagree": 0, "too_close_to_tell": 3}}, "HSE06-D3(BJ) against r²SCAN+rVV10": {"on_each_member's_sign": {"agree": 3, "disagree": 0}, "on_each_pair's_order": {"agree": 0, "disagree": 0, "too_close_to_tell": 3}, "mean_difference": 0.0, "mean_absolute_difference_as_percent_of_the_mean_size": 3.9, "mean_absolute_difference_in_changes_between_members_as_percent_of_their_mean_size": null}, "rev-vdW-DF2 against r²SCAN+rVV10": {"on_each_member's_sign": {"agree": 3, "disagree": 0}, "on_each_pair's_order": {"agree": 0, "disagree": 0, "too_close_to_tell": 3}, "mean_difference": 0.02, "mean_absolute_difference_as_percent_of_the_mean_size": 11.8, "mean_absolute_difference_in_changes_between_members_as_percent_of_their_mean_size": null}, "RPBE against r²SCAN+rVV10": {"on_each_member's_sign": {"agree": 0, "disagree": 3}, "on_each_pair's_order": {"agree": 0, "disagree": 0, "too_close_to_tell": 3}, "mean_difference": 0.233, "mean_absolute_difference_as_percent_of_the_mean_size": 137.3, "mean_absolute_difference_in_changes_between_members_as_percent_of_their_mean_size": null}, "ωB97M-V on a cluster against r²SCAN+rVV10": {"on_each_member's_sign": {"agree": 2, "disagree": 0}, "on_each_pair's_order": {"agree": 0, "disagree": 0, "too_close_to_tell": 1}, "mean_difference": 0.025, "mean_absolute_difference_as_percent_of_the_mean_size": 14.7, "mean_absolute_difference_in_changes_between_members_as_percent_of_their_mean_size": null}}}, {"quantity": "the reaction energy, in eV", "methods_and_checks": [{"for": ["0, (*Ge)(*Si)(*SiCl)SiCl, bond to *Ge (a back bond)", "0, (*Ge)(*Si)(*SiCl)SiCl, bond to *Si (a back bond)"], "about": "Plane-wave PAW DFT on slabs in VASP 6.6.1, with no zero-point terms. A learned potential proposed the structures, r²SCAN+rVV10 converged them, and any other method is a single point on those. Where 17 saddles from the same search were set against experiments, mostly for small molecules on silicon and metals, r²SCAN+rVV10's energy from the gas was off by 0.38 eV on average (70% of their mean size), and too low in 16. Against seven measured activation energies of eliminations from silanes, halodisilanes and germanes in the gas, r²SCAN+rVV10 with zero-point terms was off by 0.18 eV on average (8%), and missed our mark on the changes between like reactions (0.28 eV off, or about 100% of their mean size). On those molecules ωB97M-V (7%) and CCSD(T) (5%) met our marks. The highest step of one atom's removal didn't predict the measured activation energies of eight whole etches of Si and SiO₂, and missed our mark. Three of those, all by halogens or their atoms, had a stage for which no path to a stable product was found, and the other five were off by 0.8 eV on average (about 80%). These checks, and any counts of repeated searches, are from calculations in our DFT code, another code. The quickest 26 of 28 steps that were searched afresh in both codes had the same sort of outcome, though in one a search found only a part of the path. Their r²SCAN+rVV10 barriers and other energies differed by a mean 0.018 eV (under 2%), and by at most 0.05 eV but for two reaction energies (0.13 and 0.28 eV), whose searches probably found different products. The other 2 weren't compared. RPBE has no dispersion term, so can put a state that dispersion binds, as it does a large adsorbed molecule, far too high. The methods' agreement is therefore also counted without it. A value “on a cluster” is a hybrid's on the slab, corrected to the named method on a cluster that is cut from it, and so isn't independent of that hybrid's."}, {"for": ["1, (*Ge)(*Si)SiCl₂, bond to *Si (a back bond)"], "about": "Plane-wave PAW DFT on slabs in VASP 6.6.1, with no zero-point terms. A learned potential proposed the structures, r²SCAN+rVV10 converged them, and any other method is a single point on those. Where 17 saddles from the same search were set against experiments, mostly for small molecules on silicon and metals, r²SCAN+rVV10's energy from the gas was off by 0.38 eV on average (70% of their mean size), and too low in 16. Against seven measured activation energies of eliminations from silanes, halodisilanes and germanes in the gas, r²SCAN+rVV10 with zero-point terms was off by 0.18 eV on average (8%), and missed our mark on the changes between like reactions (0.28 eV off, or about 100% of their mean size). On those molecules ωB97M-V (7%) and CCSD(T) (5%) met our marks. The highest step of one atom's removal didn't predict the measured activation energies of eight whole etches of Si and SiO₂, and missed our mark. Three of those, all by halogens or their atoms, had a stage for which no path to a stable product was found, and the other five were off by 0.8 eV on average (about 80%). These checks, and any counts of repeated searches, are from calculations in our DFT code, another code. The quickest 26 of 28 steps that were searched afresh in both codes had the same sort of outcome, though in one a search found only a part of the path. Their r²SCAN+rVV10 barriers and other energies differed by a mean 0.018 eV (under 2%), and by at most 0.05 eV but for two reaction energies (0.13 and 0.28 eV), whose searches probably found different products. The other 2 weren't compared. RPBE has no dispersion term, so can put a state that dispersion binds, as it does a large adsorbed molecule, far too high. The methods' agreement is therefore also counted without it."}], "members": [{"member": "0, (*Ge)(*Si)(*SiCl)SiCl, bond to *Ge (a back bond)", "r²SCAN+rVV10": 0.29, "HSE06-D3(BJ)": 0.36, "rev-vdW-DF2": 0.28, "RPBE": 1.1, "ωB97M-V on a cluster": 0.3}, {"member": "0, (*Ge)(*Si)(*SiCl)SiCl, bond to *Si (a back bond)", "note": "Its own record lists a doubt.", "r²SCAN+rVV10": 0.09, "HSE06-D3(BJ)": 0.17, "rev-vdW-DF2": 0.08, "RPBE": 0.9, "ωB97M-V on a cluster": 0.06}, {"member": "1, (*Ge)(*Si)SiCl₂, bond to *Si (a back bond)", "note": "Its own record lists a doubt. Its layer is crowded, and the value includes that strain or its relief.", "r²SCAN+rVV10": -0.23, "HSE06-D3(BJ)": -0.18, "rev-vdW-DF2": -0.21, "RPBE": 0.58}], "agreement": {"margin": 0.03, "all methods but RPBE and ωB97M-V on a cluster": {"on_each_member's_sign": {"agree": 3, "disagree": 0}, "on_each_pair's_order": {"agree": 3, "disagree": 0}}, "all methods": {"on_each_member's_sign": {"agree": 2, "disagree": 1}, "on_each_pair's_order": {"agree": 3, "disagree": 0}}, "HSE06-D3(BJ) against r²SCAN+rVV10": {"on_each_member's_sign": {"agree": 3, "disagree": 0}, "on_each_pair's_order": {"agree": 3, "disagree": 0}, "mean_difference": 0.0667, "mean_absolute_difference_as_percent_of_the_mean_size": 32.8, "mean_absolute_difference_in_changes_between_members_as_percent_of_their_mean_size": 5.8}, "rev-vdW-DF2 against r²SCAN+rVV10": {"on_each_member's_sign": {"agree": 3, "disagree": 0}, "on_each_pair's_order": {"agree": 3, "disagree": 0}, "mean_difference": 0.0, "mean_absolute_difference_as_percent_of_the_mean_size": 6.6, "mean_absolute_difference_in_changes_between_members_as_percent_of_their_mean_size": 5.8}, "RPBE against r²SCAN+rVV10": {"on_each_member's_sign": {"agree": 2, "disagree": 1}, "on_each_pair's_order": {"agree": 3, "disagree": 0}, "mean_difference": 0.81, "mean_absolute_difference_as_percent_of_the_mean_size": 398.4, "mean_absolute_difference_in_changes_between_members_as_percent_of_their_mean_size": 0.0}, "ωB97M-V on a cluster against r²SCAN+rVV10": {"on_each_member's_sign": {"agree": 2, "disagree": 0}, "on_each_pair's_order": {"agree": 1, "disagree": 0}, "mean_difference": -0.01, "mean_absolute_difference_as_percent_of_the_mean_size": 10.5, "mean_absolute_difference_in_changes_between_members_as_percent_of_their_mean_size": 20.0}}}]}